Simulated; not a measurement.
{"material": "amorphous SiO₂/largely crystalline HfO₂ with an oxide layer of 50% Ge and 50% V, at 3.6×10¹⁴ cations/cm²", "family": "thinner and thicker dipole layers between amorphous silica and largely crystalline hafnia", "design": {"dopant": "V", "codopant": "Ge", "share": 50, "cations": 4}, "added_cations_1e14_per_cm2": {"Ge": 1.81, "V": 1.81}, "method": "Learned potentials made this structure. NEP89 quenched the two films, and PET-MAD relaxed them, and then, with every mass set to 25 u, melted the middle of the stack at 5000 K, held it at 3200 K for 4.5 ps, cooled it to 1400 K in 9 ps and then to 100 K, and relaxed it. r²SCAN at 500 eV (PAW, Γ point, dipole correction) then relaxed it for up to 12 steps, towards 0.12 eV/Å. Atoms tagged 0 stayed where the potentials put them, and those tagged 2 moved as one body. The undoped stacks' and crystalline oxides' values were calculated beforehand in the DFT code, with the same PAW files. A threshold shift is the vacuum step of a blank, which is the same stack with a layer of HfO₂, less this stack's. The blank's layer has as many cations as this one. What HSE06 adds to the blank is taken from a blank with eight. No cell was tested for whether bonds still join the silica to the hafnia.", "check_against_measurements": "At this dose the method failed its check. With La, Al and Y, mean shifts from the blank were 0.165 V off, where predicting no shift gives 0.166, though the three came out in the measured order. From the stack with no layer, which wasn't the check's zero, they were 0.05 V off. The measured values were interpolated or scaled from other doses, and the other elements and quantities are unchecked at this one. No measured shift was compared for Ge. No measured shift was compared for V.", "limits": "There is no silicon channel, gate metal or fixed charge, and the layer was put at the interface by hand. The potentials have no explicit long-range electrostatics. PET-MAD's energies favour large dipoles more than r²SCAN's do, so it probably exaggerates differences between layers. The slab's free faces can set its gap. The melt's height is fixed by an assumed volume for each oxide, which the added thickness mostly repeats.", "note": "This is one small glass. Its step scatters from glass to glass by 0.6 to 1.2 V, depending on the layer, so only the mean of many is a prediction. A state's shares are as the DFT code divides it among the atoms, and another division would give other shares.", "zero_of_the_shifts": "The blank only adds HfO₂ to HfO₂, which should shift nothing, yet its vacuum step lies 0.21 ± 0.05 V from that of the stack with no layer, for an unknown cause. So the zero of these shifts is unsure by about that much, and those from the blank were mostly more negative than the measured ones. This layer's mean shift is negative from the blank and positive from the stack with no layer, so the calculation doesn't show which way it moves a threshold.", "threshold_shift_of_all_cells_V": {"mean": -0.14, "standard_error": 0.072, "cells": 121, "mean_from_the_stack_with_no_layer": 0.063}, "r2SCAN": {"vacuum_step_hafnia_less_silica_eV": -1.87, "slab_gap_eV": 2.443, "highest_filled_state_shares": {"Si": 0.01, "O": 0.95, "Hf": 0.01, "Ge": 0.0, "V": 0.03}, "lowest_empty_state_shares": {"Si": 0.0, "O": 0.25, "Hf": 0.01, "Ge": 0.01, "V": 0.72}, "threshold_shift_V": 0.717, "largest_force_left_eV_per_angstrom": 0.089, "dopants": {"Ge": {"effective_coordination_number": 4.45, "oxygen_bond_angstrom": 1.776, "share_of_its_oxygens_on_Si": 0.33, "share_of_its_oxygens_on_Hf": 0.44}, "V": {"effective_coordination_number": 3.92, "oxygen_bond_angstrom": 1.742, "share_of_its_oxygens_on_Si": 0.25, "share_of_its_oxygens_on_Hf": 0.25}}, "Si_O_Si_bridges": 41, "oxygens_on_one_Si": 14, "O_O_bonds": 0}, "structure_from_the_learned_potentials": {"cell_angstrom": [10.5, 10.5, 28.0], "elements": "Si O O O O Si O Si O O O O O O O O Si O O O O Si Si O Si Si Si Si O O O O O O O O O Si O O O Si Si O O O Si O Si Si Si Si O O Si O O O O O O O Si Si O O Si Si O Si O O Hf O O O Hf O O Hf O Hf Hf Hf O O O Hf Hf Hf O O O O O O O O O O O Hf O Hf Hf O O O Hf Hf O Hf O Hf O O O O O Hf Hf O O O O O Hf O O O O Hf Hf O Hf O O O O O O O Hf Hf O O Ge O O O V O V O O O Ge", "tags": "1111100110011010000000000111011101111111110010011001101101101011000000012121111111212112121212121221222211211111112122222122211122122111222212221111111111111", "positions_angstrom": [[2.577, 10.418, 10.968], [6.153, 3.73, 11.335], [0.101, 3.6, 14.26], [1.804, 1.023, 11.904], [3.995, 0.195, 10.221], [8.188, 0.898, 6.738], [1.486, 5.811, 5.089], [6.638, 0.122, 13.458], [10.408, 6.253, 11.755], [5.612, 6.841, 7.086], [10.018, 4.666, 8.348], [8.348, 3.336, 9.964], [5.641, 6.388, 15.322], [2.063, 1.444, 7.709], [8.798, 9.125, 10.23], [3.98, 1.221, 5.76], [5.26, 0.381, 6.331], [0.76, 6.857, 7.404], [5.217, 0.581, 7.932], [10.128, 4.132, 5.842], [8.543, 2.496, 7.065], [6.962, 6.324, 7.884], [1.515, 7.2, 5.998], [6.756, 0.891, 5.926], [4.861, 9.972, 9.04], [0.999, 5.181, 11.205], [9.785, 2.642, 10.366], [7.645, 6.268, 18.013], [9.312, 0.175, 5.764], [7.773, 10.278, 12.381], [7.931, 5.642, 11.343], [3.855, 4.493, 14.722], [3.102, 7.544, 6.212], [2.888, 9.129, 11.931], [8.442, 3.016, 15.508], [6.1, 6.248, 18.507], [6.248, 9.419, 9.669], [0.272, 0.718, 12.469], [1.532, 10.19, 9.779], [10.41, 1.779, 9.116], [6.603, 5.36, 9.184], [6.642, 3.168, 12.786], [1.259, 4.335, 5.803], [4.125, 8.691, 8.347], [1.521, 5.696, 9.731], [7.865, 5.227, 7.019], [2.407, 1.551, 6.079], [10.396, 9.656, 12.206], [8.929, 6.349, 12.382], [0.943, 5.465, 8.226], [9.067, 4.085, 7.098], [7.725, 9.167, 9.042], [4.312, 9.734, 15.444], [0.387, 9.993, 7.628], [8.877, 9.248, 11.836], [10.466, 0.946, 14.033], [1.448, 0.438, 5.383], [9.733, 1.539, 11.539], [4.511, 1.817, 14.855], [7.754, 7.709, 8.317], [0.305, 3.756, 10.906], [8.077, 10.421, 8.083], [7.271, 4.507, 10.408], [5.339, 4.798, 15.185], [0.643, 8.482, 5.446], [5.111, 9.277, 6.007], [0.287, 9.986, 6.005], [4.492, 8.036, 6.89], [2.027, 2.975, 5.345], [0.948, 0.635, 8.63], [1.867, 4.512, 7.306], [3.688, 7.726, 14.152], [8.503, 9.742, 21.372], [8.616, 2.703, 19.085], [4.623, 9.735, 22.858], [5.965, 2.904, 18.897], [9.937, 1.102, 18.768], [8.267, 3.277, 12.753], [6.2, 9.813, 18.849], [2.023, 6.461, 17.376], [7.12, 10.216, 14.957], [4.82, 8.156, 18.749], [0.669, 0.981, 22.469], [4.899, 0.974, 18.783], [7.388, 0.993, 21.089], [0.772, 0.986, 17.306], [3.491, 1.145, 17.285], [5.92, 0.988, 22.483], [7.287, 2.84, 17.332], [3.26, 6.226, 21.378], [9.131, 9.745, 19.122], [1.814, 9.728, 22.897], [5.924, 8.431, 16.866], [4.623, 6.23, 22.86], [8.323, 7.656, 17.424], [1.815, 6.226, 22.897], [2.035, 4.995, 12.427], [7.068, 6.242, 22.911], [1.818, 2.727, 22.896], [8.661, 6.209, 19.336], [4.673, 4.486, 20.895], [0.671, 7.979, 22.474], [4.669, 0.983, 20.897], [0.67, 4.478, 22.473], [2.073, 2.652, 17.722], [2.517, 10.493, 14.117], [4.626, 2.738, 22.852], [8.836, 5.758, 13.911], [10.357, 1.974, 15.677], [9.954, 7.887, 18.733], [3.658, 9.728, 19.248], [7.24, 9.96, 16.954], [3.582, 6.327, 19.242], [9.978, 4.355, 18.733], [9.916, 0.993, 20.885], [3.504, 2.721, 19.264], [9.92, 7.987, 20.89], [4.673, 7.978, 20.9], [9.873, 9.742, 22.843], [5.92, 4.488, 22.485], [8.506, 6.242, 21.378], [3.663, 7.591, 17.066], [7.391, 7.99, 21.092], [7.069, 2.739, 22.905], [7.066, 9.739, 22.902], [8.738, 1.078, 17.053], [4.647, 4.52, 18.676], [2.025, 2.376, 15.516], [2.142, 0.978, 21.081], [9.874, 6.236, 22.851], [0.725, 2.727, 19.277], [8.504, 2.742, 21.374], [3.259, 9.729, 21.38], [6.304, 4.162, 14.039], [1.96, 4.496, 14.356], [8.185, 4.83, 17.446], [9.918, 4.49, 20.889], [2.146, 7.977, 21.088], [7.39, 4.495, 21.094], [2.142, 4.478, 21.083], [6.169, 1.139, 17.102], [9.876, 2.738, 22.845], [5.922, 7.986, 22.487], [3.258, 2.73, 21.375], [0.248, 3.625, 17.021], [8.502, 7.868, 12.564], [4.714, 7.892, 15.667], [1.522, 5.96, 15.551], [5.266, 9.791, 13.046], [5.678, 4.103, 16.66], [3.647, 9.322, 13.509], [6.245, 1.656, 13.096], [3.403, 0.912, 15.472], [0.941, 8.19, 17.593], [2.974, 4.501, 17.5], [0.603, 5.998, 18.768], [8.912, 4.051, 14.163]]}, "structure_after_r2SCAN": {"cell_angstrom": [10.5, 10.5, 28.0], "elements": "Si O O O O Si O Si O O O O O O O O Si O O O O Si Si O Si Si Si Si O O O O O O O O O Si O O O Si Si O O O Si O Si Si Si Si O O Si O O O O O O O Si Si O O Si Si O Si O O Hf O O O Hf O O Hf O Hf Hf Hf O O O Hf Hf Hf O O O O O O O O O O O Hf O Hf Hf O O O Hf Hf O Hf O Hf O O O O O Hf Hf O O O O O Hf O O O O Hf Hf O Hf O O O O O O O Hf Hf O O Ge O O O V O V O O O Ge", "tags": "1111100110011010000000000111011101111111110010011001101101101011000000012121111111212112121212121221222211211111112122222122211122122111222212221111111111111", "positions_angstrom": [[2.594, 10.433, 10.969], [6.24, 3.817, 11.393], [0.264, 3.671, 14.26], [1.843, 1.058, 11.889], [4.006, 0.202, 10.218], [8.188, 0.898, 6.738], [1.486, 5.811, 5.089], [6.75, 0.199, 13.46], [10.54, 6.294, 11.776], [5.612, 6.841, 7.086], [10.018, 4.666, 8.348], [8.373, 3.338, 9.97], [5.821, 6.498, 15.316], [2.063, 1.444, 7.709], [8.828, 9.14, 10.215], [3.98, 1.221, 5.76], [5.26, 0.381, 6.331], [0.76, 6.857, 7.404], [5.217, 0.581, 7.932], [10.128, 4.132, 5.842], [8.543, 2.496, 7.065], [6.962, 6.324, 7.884], [1.515, 7.2, 5.998], [6.756, 0.891, 5.926], [4.861, 9.972, 9.04], [1.081, 5.184, 11.199], [9.816, 2.662, 10.371], [7.897, 6.388, 18.036], [9.312, 0.175, 5.764], [7.841, 10.311, 12.362], [8.076, 5.67, 11.305], [4.038, 4.605, 14.739], [3.102, 7.544, 6.212], [2.937, 9.181, 11.975], [8.627, 3.109, 15.53], [6.357, 6.376, 18.529], [6.252, 9.419, 9.67], [0.322, 0.756, 12.474], [1.542, 10.191, 9.786], [10.423, 1.787, 9.123], [6.637, 5.38, 9.203], [6.773, 3.243, 12.817], [1.259, 4.335, 5.803], [4.125, 8.691, 8.347], [1.564, 5.687, 9.714], [7.865, 5.227, 7.019], [2.407, 1.551, 6.079], [10.445, 9.693, 12.215], [9.046, 6.389, 12.361], [0.943, 5.465, 8.226], [9.067, 4.085, 7.098], [7.73, 9.168, 9.042], [4.446, 9.839, 15.489], [0.387, 9.993, 7.628], [8.934, 9.274, 11.816], [10.579, 1.012, 14.046], [1.448, 0.438, 5.383], [9.773, 1.563, 11.55], [4.714, 1.93, 14.903], [7.754, 7.709, 8.317], [0.326, 3.786, 10.916], [8.077, 10.421, 8.083], [7.34, 4.546, 10.415], [5.522, 4.905, 15.205], [0.643, 8.482, 5.446], [5.111, 9.277, 6.007], [0.287, 9.986, 6.005], [4.492, 8.036, 6.89], [2.027, 2.975, 5.345], [0.948, 0.635, 8.63], [1.867, 4.512, 7.306], [3.81, 7.826, 14.209], [8.797, 9.862, 21.389], [8.869, 2.816, 19.099], [4.916, 9.855, 22.876], [6.211, 3.032, 18.916], [10.187, 1.217, 18.776], [8.398, 3.32, 12.768], [6.453, 9.919, 18.838], [2.216, 6.564, 17.301], [7.27, 10.33, 14.952], [5.058, 8.258, 18.753], [0.962, 1.1, 22.486], [5.137, 1.093, 18.789], [7.682, 1.113, 21.106], [1.012, 1.099, 17.312], [3.714, 1.275, 17.304], [6.214, 1.108, 22.5], [7.515, 2.949, 17.354], [3.554, 6.346, 21.395], [9.415, 9.858, 19.157], [2.107, 9.848, 22.914], [6.122, 8.558, 16.848], [4.916, 6.349, 22.877], [8.562, 7.778, 17.442], [2.109, 6.345, 22.914], [2.152, 4.963, 12.391], [7.362, 6.361, 22.928], [2.112, 2.846, 22.913], [8.922, 6.332, 19.347], [4.966, 4.605, 20.912], [0.964, 8.098, 22.491], [4.962, 1.103, 20.914], [0.964, 4.598, 22.49], [2.309, 2.775, 17.727], [2.687, 10.654, 14.108], [4.919, 2.857, 22.869], [8.957, 5.806, 13.893], [10.555, 2.061, 15.688], [10.212, 8.008, 18.733], [3.915, 9.844, 19.257], [7.453, 10.073, 16.942], [3.858, 6.441, 19.276], [10.222, 4.467, 18.744], [10.209, 1.112, 20.902], [3.754, 2.842, 19.272], [10.214, 8.106, 20.907], [4.967, 8.097, 20.917], [10.167, 9.861, 22.86], [6.213, 4.608, 22.502], [8.8, 6.361, 21.395], [3.887, 7.655, 17.082], [7.684, 8.109, 21.109], [7.362, 2.859, 22.922], [7.359, 9.859, 22.919], [8.965, 1.171, 17.071], [4.88, 4.644, 18.685], [2.219, 2.492, 15.506], [2.436, 1.098, 21.098], [10.168, 6.356, 22.868], [0.98, 2.85, 19.287], [8.798, 2.862, 21.391], [3.552, 9.849, 21.397], [6.482, 4.236, 14.077], [2.145, 4.533, 14.34], [8.417, 4.945, 17.472], [10.211, 4.61, 20.906], [2.44, 8.096, 21.105], [7.684, 4.614, 21.111], [2.436, 4.597, 21.1], [6.393, 1.258, 17.122], [10.17, 2.858, 22.862], [6.215, 8.105, 22.504], [3.552, 2.849, 21.392], [0.452, 3.718, 17.031], [8.576, 7.896, 12.548], [4.902, 8.002, 15.666], [1.678, 6.012, 15.516], [5.36, 9.879, 13.072], [5.884, 4.23, 16.683], [3.746, 9.412, 13.523], [6.366, 1.731, 13.107], [3.61, 1.002, 15.494], [1.165, 8.309, 17.553], [3.194, 4.629, 17.519], [0.845, 6.111, 18.737], [9.072, 4.107, 14.153]]}, "run_times": ["melt and quench of 2 cells with the learned potential PET-MAD, 64 runs (157 atoms): 1,964 to 4,456 s each on 4 vCPUs (AMD EPYC, Intel Xeon).", "r²SCAN relaxation, 128 runs (157 atoms): 90 to 927 s each on 16 vCPUs (AMD EPYC, Intel Xeon).", "HSE06 single point, 4 runs (157 atoms): 409 to 701 s each on 16 vCPUs (AMD EPYC)."]}